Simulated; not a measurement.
{"formula": "In2Mo3O12", "space_group": "Pbcn", "property": "electric field gradients and quadrupole couplings", "method": {"name": "r²SCAN", "program": "dft", "known_error": "In our tests on 74 crystals, 83 quadrupole couplings of various elements lay typically 10% from the measured ones, and within 25% four times in five, though small ones can be far off."}, "notes": ["The gradients are for atoms at rest. Vzz is the tensor's principal value of largest size. A coupling is the size of eQVzz/h, for the isotope's tabulated quadrupole moment Q (Stone, IAEA, INDC(NDS)-0833, 2021). A site's number counts its element's sites in the structure's order.", "Spin–orbit coupling is left out, which can move the gradients at and beside In. In our tests it moved some heavy elements' by next to nothing, and Bi's in Bi₂Se₃ by over half.", "The remaining notes are on the crystal's structure and ground state.", "In a wide-gap oxide of Ti, V, Nb, Ta, Mo or W, the gap in r²SCAN is typically 0 to 15% below the measured edge of absorption, by our tests."], "values": {"sites": {"In": {"Vzz_1e21_V_per_m2": 1.05, "asymmetry": 0.12, "Vzz_axis": "at 37° to its shortest bond (to O)", "isotope": "115In", "quadrupole_coupling_size_MHz": 19.6, "highest_NQR_line_MHz": 3.27}, "Mo1": {"Vzz_1e21_V_per_m2": 1.81, "asymmetry": 0.14, "isotope": "95Mo", "quadrupole_coupling_size_MHz": 0.964, "highest_NQR_line_MHz": 0.288}, "Mo2": {"Vzz_1e21_V_per_m2": 2.1, "asymmetry": 0.28, "isotope": "95Mo", "quadrupole_coupling_size_MHz": 1.12, "highest_NQR_line_MHz": 0.33}, "O1": {"Vzz_1e21_V_per_m2": 4.72, "asymmetry": 0.14, "isotope": "17O", "quadrupole_coupling_size_MHz": 2.92, "highest_NQR_line_MHz": 0.872}, "O2": {"Vzz_1e21_V_per_m2": 5.18, "asymmetry": 0.07, "isotope": "17O", "quadrupole_coupling_size_MHz": 3.21, "highest_NQR_line_MHz": 0.961}, "O3": {"Vzz_1e21_V_per_m2": 4.49, "asymmetry": 0.14, "isotope": "17O", "quadrupole_coupling_size_MHz": 2.78, "highest_NQR_line_MHz": 0.83}, "O4": {"Vzz_1e21_V_per_m2": 4.84, "asymmetry": 0.12, "isotope": "17O", "quadrupole_coupling_size_MHz": 3.0, "highest_NQR_line_MHz": 0.897}, "O5": {"Vzz_1e21_V_per_m2": 4.42, "asymmetry": 0.17, "isotope": "17O", "quadrupole_coupling_size_MHz": 2.74, "highest_NQR_line_MHz": 0.817}, "O6": {"Vzz_1e21_V_per_m2": 4.99, "asymmetry": 0.1, "isotope": "17O", "quadrupole_coupling_size_MHz": 3.09, "highest_NQR_line_MHz": 0.925}}}, "structure": {"cell": {"a": 13.339, "b": 9.675, "c": 9.765}, "sites": [["In", "8d", 0.1192, 0.2492, 0.0372], ["Mo", "4c", 0, 0.9754, 0.25], ["Mo", "8d", 0.1457, 0.4, 0.3786], ["O", "8d", 0.0281, 0.3273, 0.4159], ["O", "8d", 0.056, 0.1282, 0.8767], ["O", "8d", 0.0928, 0.0814, 0.1759], ["O", "8d", 0.1409, 0.4195, 0.9029], ["O", "8d", 0.1757, 0.3669, 0.2057], ["O", "8d", 0.2364, 0.3268, 0.4877]], "relaxed_in": "r²SCAN", "starting_structure": "a calculated one from the Materials Cloud three-dimensional crystals database, as copied in the data set Massive Atomic Diversity"}, "ground_state": {"method": "r²SCAN", "program": "dft", "energy_above_hull_meV_per_atom": 0, "magnetic_order": "none"}, "notes_on_the_results": {"notes": ["Among the atoms of In, Vzz lies along 4 different directions.", "By Löwdin's projections, In's p orbital along the axis of Vzz holds 0.37 electrons, and the two across it 0.37 each on average. These counts move charge from anions to cations, so they compare only between sites with like neighbours, and to about 0.03 electron. In our tests an imbalance of under 0.2 electron followed the gradient poorly."]}, "run_times": {"this_property": ["r²SCAN single point with electric field gradients (68 atoms, 36 k-points): 28 s on 16 vCPUs (AMD EPYC).", "r²SCAN single point (68 atoms, 36 k-points): 60 s on 16 vCPUs (AMD EPYC).", "Together these used 23 vCPU-minutes."]}}